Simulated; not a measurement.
{"formula": "Hf4NbN5", "space_group": "I4/m", "property": "band gap", "method": {"name": "HSE06, without phonons or spin–orbit coupling", "program": "dft", "known_error": "In our tests HSE06 closed several narrow gaps, of up to 0.3 eV, and an optical one of 0.75 eV. A zero can also be false where the real crystal has a lower symmetry."}, "notes": ["The calculation keeps the crystal's symmetry, so it could miss a gap that needs orbitals or charges to order, or atoms to pair."], "values": {"band_gap_eV": 0.0}, "structure": {"cell": {"a": 7.131, "c": 4.502}, "sites": [["Hf", "8h", 0.2002, 0.3919, 0], ["Nb", "2a", 0, 0, 0], ["N", "2b", 0, 0, 0.5], ["N", "8h", 0.1015, 0.6907, 0]], "relaxed_in": "r²SCAN", "starting_structure": "a calculated one from the Alexandria database"}, "ground_state": {"method": "r²SCAN", "program": "dft", "energy_above_hull_meV_per_atom": 47, "band_gap_eV": 0.0, "band_gap_with_spin_orbit_eV": 0.0, "magnetic_order": "none"}, "run_times": {"this_property": ["HSE06 single point with band energies (10 atoms, 192 k-points, bands at 6 k-points): 2.2 min on 16 vCPUs (AMD EPYC).", "HSE06 single point (10 atoms, 192 k-points): 36 s on 16 vCPUs (AMD EPYC).", "Together these used 45 vCPU-minutes."]}}